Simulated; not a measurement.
{"series": "Responses to fields and strains: Fluorite oxides with 2 Lu on cation sites and 1 anion vacancy, in a cell of 32 formula units, as a (001) film at 0% strain", "what_changes": "the host", "about": "These values are gathered from the members' own records, and the series may have further members that aren't given here. A pair of members is compared in the methods that have both. The methods disagree on it if two put it in opposite orders, each by more than any stated margin, and it's otherwise too close to tell if one is within that margin. Signs are counted likewise. A percentage is null where the mean size is within the margin. Agreement between methods doesn't show that they're right.", "quantities": [{"quantity": "the polar phase's static permittivity normal to the film", "methods_and_checks": ["DFT, for one domain at 0 K, from structures that the learned potential PET-MAD proposed. Each functional has its own relaxations. Against measurements, the static permittivity of stress-free cells in r²SCAN+rVV10 had errors of −31 to +145% (8 values) in HfO2 and its alloys and −11 to +27% (6 values) in ZrO2 and its alloys."], "members": [{"member": "Hf0.5Zr0.5O2", "r²SCAN+rVV10": 24.1, "r²SCAN": 24.8, "PBEsol": 24.9, "LDA": 23.6}, {"member": "HfO2", "r²SCAN+rVV10": 21.6, "r²SCAN": 22.2, "PBEsol": 22.5, "LDA": 21.2}, {"member": "ZrO2", "r²SCAN+rVV10": 27.4, "r²SCAN": 28.1, "PBEsol": 28.0, "LDA": 26.6}], "agreement": {"margin": 0.3, "all methods": {"on_each_member's_sign": {"agree": 3, "disagree": 0}, "on_each_pair's_order": {"agree": 3, "disagree": 0}}, "r²SCAN against r²SCAN+rVV10": {"on_each_member's_sign": {"agree": 3, "disagree": 0}, "on_each_pair's_order": {"agree": 3, "disagree": 0}, "mean_difference": 0.667, "mean_absolute_difference_as_percent_of_the_mean_size": 2.7, "mean_absolute_difference_in_changes_between_members_as_percent_of_their_mean_size": 1.7}, "PBEsol against r²SCAN+rVV10": {"on_each_member's_sign": {"agree": 3, "disagree": 0}, "on_each_pair's_order": {"agree": 3, "disagree": 0}, "mean_difference": 0.767, "mean_absolute_difference_as_percent_of_the_mean_size": 3.1, "mean_absolute_difference_in_changes_between_members_as_percent_of_their_mean_size": 5.2}, "LDA against r²SCAN+rVV10": {"on_each_member's_sign": {"agree": 3, "disagree": 0}, "on_each_pair's_order": {"agree": 3, "disagree": 0}, "mean_difference": -0.567, "mean_absolute_difference_as_percent_of_the_mean_size": 2.3, "mean_absolute_difference_in_changes_between_members_as_percent_of_their_mean_size": 6.9}}}, {"quantity": "the polar phase's e33, in C/m²", "methods_and_checks": ["DFT, for one domain at 0 K, from structures that the learned potential PET-MAD proposed. Each functional has its own relaxations. Signs are for an axis along the polarisation, as counted from the fluorite structure. This quantity wasn't checked against measurements in HfO2 or ZrO2."], "members": [{"member": "Hf0.5Zr0.5O2", "r²SCAN+rVV10": -1.34, "r²SCAN": -1.18, "PBEsol": -1.26, "LDA": -1.44}, {"member": "HfO2", "r²SCAN+rVV10": -1.27, "r²SCAN": -1.15, "PBEsol": -1.21, "LDA": -1.34}, {"member": "ZrO2", "r²SCAN+rVV10": -1.43, "r²SCAN": -1.24, "PBEsol": -1.34, "LDA": -1.56}], "agreement": {"margin": 0.015, "all methods": {"on_each_member's_sign": {"agree": 3, "disagree": 0}, "on_each_pair's_order": {"agree": 3, "disagree": 0}}, "r²SCAN against r²SCAN+rVV10": {"on_each_member's_sign": {"agree": 3, "disagree": 0}, "on_each_pair's_order": {"agree": 3, "disagree": 0}, "mean_difference": 0.157, "mean_absolute_difference_as_percent_of_the_mean_size": 11.6, "mean_absolute_difference_in_changes_between_members_as_percent_of_their_mean_size": 43.7}, "PBEsol against r²SCAN+rVV10": {"on_each_member's_sign": {"agree": 3, "disagree": 0}, "on_each_pair's_order": {"agree": 3, "disagree": 0}, "mean_difference": 0.0767, "mean_absolute_difference_as_percent_of_the_mean_size": 5.7, "mean_absolute_difference_in_changes_between_members_as_percent_of_their_mean_size": 18.7}, "LDA against r²SCAN+rVV10": {"on_each_member's_sign": {"agree": 3, "disagree": 0}, "on_each_pair's_order": {"agree": 3, "disagree": 0}, "mean_difference": -0.1, "mean_absolute_difference_as_percent_of_the_mean_size": 7.4, "mean_absolute_difference_in_changes_between_members_as_percent_of_their_mean_size": 37.5}}}, {"quantity": "the polar phase's d33 with its plane clamped, in pm/V", "methods_and_checks": ["DFT, for one domain at 0 K, from structures that the learned potential PET-MAD proposed. Each functional has its own relaxations. Signs are for an axis along the polarisation, as counted from the fluorite structure. This quantity wasn't checked against measurements in HfO2 or ZrO2."], "members": [{"member": "Hf0.5Zr0.5O2", "r²SCAN+rVV10": -3.5, "r²SCAN": -3.07, "PBEsol": -3.42, "LDA": -3.76}, {"member": "HfO2", "r²SCAN+rVV10": -3.2, "r²SCAN": -2.88, "PBEsol": -3.17, "LDA": -3.38}, {"member": "ZrO2", "r²SCAN+rVV10": -3.83, "r²SCAN": -3.28, "PBEsol": -3.69, "LDA": -4.15}], "agreement": {"margin": 0.05, "all methods": {"on_each_member's_sign": {"agree": 3, "disagree": 0}, "on_each_pair's_order": {"agree": 3, "disagree": 0}}, "r²SCAN against r²SCAN+rVV10": {"on_each_member's_sign": {"agree": 3, "disagree": 0}, "on_each_pair's_order": {"agree": 3, "disagree": 0}, "mean_difference": 0.433, "mean_absolute_difference_as_percent_of_the_mean_size": 12.3, "mean_absolute_difference_in_changes_between_members_as_percent_of_their_mean_size": 36.5}, "PBEsol against r²SCAN+rVV10": {"on_each_member's_sign": {"agree": 3, "disagree": 0}, "on_each_pair's_order": {"agree": 3, "disagree": 0}, "mean_difference": 0.0833, "mean_absolute_difference_as_percent_of_the_mean_size": 2.4, "mean_absolute_difference_in_changes_between_members_as_percent_of_their_mean_size": 17.5}, "LDA against r²SCAN+rVV10": {"on_each_member's_sign": {"agree": 3, "disagree": 0}, "on_each_pair's_order": {"agree": 3, "disagree": 0}, "mean_difference": -0.253, "mean_absolute_difference_as_percent_of_the_mean_size": 7.2, "mean_absolute_difference_in_changes_between_members_as_percent_of_their_mean_size": 22.2}}}, {"quantity": "the tetragonal phase's static permittivity normal to the film, with its fourfold axis in the film's plane", "methods_and_checks": ["DFT, for one domain at 0 K, from structures that the learned potential PET-MAD proposed. Each functional has its own relaxations. Against measurements, the static permittivity of stress-free cells in r²SCAN+rVV10 had errors of −31 to +145% (8 values) in HfO2 and its alloys and −11 to +27% (6 values) in ZrO2 and its alloys."], "members": [{"member": "Hf0.5Zr0.5O2", "note": "In r²SCAN+rVV10, r²SCAN and PBEsol the tetragonal cell has distorted with the cell's own period, and only 42 to 46% of the Hf and Zr that could have eight bonds keep them. That can halve its permittivity. The other methods are in a less distorted form.", "r²SCAN+rVV10": 43.9, "r²SCAN": 61.0, "PBEsol": 42.3, "LDA": 57.7}, {"member": "ZrO2", "r²SCAN+rVV10": 58.5, "r²SCAN": 67.9, "PBEsol": 63.7, "LDA": 50.5}], "agreement": {"margin": 0.5, "all methods": {"on_each_member's_sign": {"agree": 2, "disagree": 0}, "on_each_pair's_order": {"agree": 0, "disagree": 1}}, "r²SCAN against r²SCAN+rVV10": {"on_each_member's_sign": {"agree": 2, "disagree": 0}, "on_each_pair's_order": {"agree": 1, "disagree": 0}, "mean_difference": 13.3, "mean_absolute_difference_as_percent_of_the_mean_size": 25.9, "mean_absolute_difference_in_changes_between_members_as_percent_of_their_mean_size": 52.7}, "PBEsol against r²SCAN+rVV10": {"on_each_member's_sign": {"agree": 2, "disagree": 0}, "on_each_pair's_order": {"agree": 1, "disagree": 0}, "mean_difference": 1.8, "mean_absolute_difference_as_percent_of_the_mean_size": 6.6, "mean_absolute_difference_in_changes_between_members_as_percent_of_their_mean_size": 46.6}, "LDA against r²SCAN+rVV10": {"on_each_member's_sign": {"agree": 2, "disagree": 0}, "on_each_pair's_order": {"agree": 0, "disagree": 1}, "mean_difference": 2.9, "mean_absolute_difference_as_percent_of_the_mean_size": 21.3, "mean_absolute_difference_in_changes_between_members_as_percent_of_their_mean_size": 149.3}}}, {"quantity": "the monoclinic phase's static permittivity normal to the film, with its long axis (when stress-free) along the film's normal and its twofold axis in the film's plane", "methods_and_checks": ["DFT, for one domain at 0 K, from structures that the learned potential PET-MAD proposed. Each functional has its own relaxations. Against measurements, the static permittivity of stress-free cells in r²SCAN+rVV10 had errors of −31 to +145% (8 values) in HfO2 and its alloys and −11 to +27% (6 values) in ZrO2 and its alloys."], "members": [{"member": "Hf0.5Zr0.5O2", "r²SCAN+rVV10": 15.4, "r²SCAN": 15.8, "PBEsol": 16.1, "LDA": 15.2}, {"member": "HfO2", "r²SCAN+rVV10": 14.5, "r²SCAN": 14.9, "PBEsol": 15.2, "LDA": 14.5}, {"member": "ZrO2", "r²SCAN+rVV10": 16.3, "r²SCAN": 16.7, "PBEsol": 16.9, "LDA": 15.9}], "agreement": {"margin": 0.2, "all methods": {"on_each_member's_sign": {"agree": 3, "disagree": 0}, "on_each_pair's_order": {"agree": 3, "disagree": 0}}, "r²SCAN against r²SCAN+rVV10": {"on_each_member's_sign": {"agree": 3, "disagree": 0}, "on_each_pair's_order": {"agree": 3, "disagree": 0}, "mean_difference": 0.4, "mean_absolute_difference_as_percent_of_the_mean_size": 2.6, "mean_absolute_difference_in_changes_between_members_as_percent_of_their_mean_size": 0.0}, "PBEsol against r²SCAN+rVV10": {"on_each_member's_sign": {"agree": 3, "disagree": 0}, "on_each_pair's_order": {"agree": 3, "disagree": 0}, "mean_difference": 0.667, "mean_absolute_difference_as_percent_of_the_mean_size": 4.3, "mean_absolute_difference_in_changes_between_members_as_percent_of_their_mean_size": 5.6}, "LDA against r²SCAN+rVV10": {"on_each_member's_sign": {"agree": 3, "disagree": 0}, "on_each_pair's_order": {"agree": 3, "disagree": 0}, "mean_difference": -0.2, "mean_absolute_difference_as_percent_of_the_mean_size": 1.3, "mean_absolute_difference_in_changes_between_members_as_percent_of_their_mean_size": 22.2}}}]}